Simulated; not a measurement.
{"material": "amorphous Si₀.₆Sc₀.₄O₁.₈ on GaN", "family": "amorphous insulators on GaN and silicon carbide", "design": {"channel": "GaN", "host": "Si", "guest": "Sc", "share": 0.4, "nitrogen": 0}, "what": "one periodic stack of amorphous Si₀.₆Sc₀.₄O₁.₈ and GaN(0001), with two interfaces", "formula": "Ga120Sc16H18N120O81Si24", "method": "Quenched from the melt with the learned potential PET-MAD, and partly relaxed in r²SCAN with the channel's inner planes held. The barriers use this stack's line-up, HSE06 edges for the channel, and dielectric-dependent PBE0 edges for the vibrating glass. The channel is two mirrored halves, whose backs are capped with hydrogen and face each other across a gap.", "check_against_measurements": {"summary": "Barriers for holes were compared with 18 photoemission values from three groups, mostly of simple oxides on GaN. A change of insulator within one group's values was 0.63 eV off, against 1.03 eV for predicting no change, but among the metal oxides alone it was hardly better than predicting no change. Barriers for electrons failed the same check (1.6 eV off, no better than no change), and oxynitrides, the interface's own dipole and the other properties are unchecked.", "properties": {"barrier for holes": {"bar": "missed, with an error in a change of 0.63 eV, where 0.5 was allowed and predicting no change gives 1.03", "least_change_taken_as_resolved": "0.65 eV"}}, "failed": {"barrier for electrons": "an error in a change of 1.63 eV, against a bar of 0.50 and 1.60 for predicting no change"}}, "known_limit": "Against 12 measured cases on GaN and SiC, ten of this method's conduction edges were within about 0.8 eV, as often high as low. MgO's was about 3 eV too low, and that of an oxide of Al and Ti 1.5 eV too high. So a change in the barrier for electrons between insulators was no better than predicting none.", "caveats": ["By our own rule, a cell is partly crystallised if its cations' strongest Bragg peak is over half a perfect crystal's. Glassy ones have 0.15 to 0.4 of it, and some lie between.", "The hybrid's gaps of these glasses can miss those of real films by about 2 eV either way. Silica's is 9.9 eV against a measured 8.9 (Afanas'ev and Stesmans, 2000), and MgO's barriers on GaN are 2.3 eV for holes and 0.1 for electrons, against a measured 1.2 and 2.8 (Supardan and colleagues, 2019)."], "against_photoemission": "This very pair wasn't compared. In the check's SiO₂ on GaN, the barrier for holes is within 0.1 eV of the median of 2 series of measurements (whose values span 1.2 eV). This design may miss by another amount.", "quench_ps": 13.8, "partly_crystallised": false, "strongest_bragg_peak_of_the_cations": 0.195, "barriers_ev": {"electrons": 3.372, "holes": 1.327}, "r2scan_gap_at_one_k_point_ev": 1.593, "largest_force_left_ev_angstrom": 0.114, "structure_from_learned_potential": {"lattice_angstrom": [[9.567, 5.524, 0.0], [-9.567, 5.524, 0.0], [0.0, 0.0, 45.532]], "sites_fractional": [["Ga", 0.0035, 0.4999, 0.6198], ["Ga", 0.1577, 0.8331, 0.6161], ["Ga", 0.0025, 0.0088, 0.6151], ["Ga", 0.1632, 0.3323, 0.6152], ["Ga", 0.3407, 0.6725, 0.617], ["Ga", 0.3298, 0.1691, 0.6163], ["Ga", 0.4992, 0.5019, 0.6151], ["Ga", 0.6717, 0.8349, 0.6153], ["Ga", 0.4932, 0.0039, 0.6139], ["Ga", 0.6657, 0.337, 0.6171], ["Ga", 0.8337, 0.6692, 0.6148], ["Ga", 0.8229, 0.163, 0.6163], ["N", 0.1692, 0.6687, 0.604], ["N", 0.3245, 0.9995, 0.6018], ["N", 0.1673, 0.17, 0.6005], ["N", 0.3314, 0.5015, 0.6024], ["N", 0.5049, 0.8405, 0.6021], ["N", 0.4977, 0.3328, 0.6022], ["N", 0.6671, 0.6677, 0.6007], ["N", 0.8335, 0.003, 0.6018], ["N", 0.6616, 0.1715, 0.6014], ["N", 0.8378, 0.502, 0.6032], ["N", 0.9949, 0.8373, 0.6014], ["N", 0.9935, 0.3313, 0.6034], ["Ga", 0.1668, 0.6664, 0.5602], ["Ga", 0.3317, 0.0001, 0.559], ["Ga", 0.1671, 0.1671, 0.5585], ["Ga", 0.3332, 0.5002, 0.5594], ["Ga", 0.5007, 0.834, 0.5592], ["Ga", 0.4998, 0.3328, 0.5594], ["Ga", 0.667, 0.6668, 0.5585], ["Ga", 0.8335, 0.0005, 0.5591], ["Ga", 0.6664, 0.168, 0.5589], ["Ga", 0.8344, 0.4997, 0.5599], ["Ga", 0.9992, 0.8339, 0.5588], ["Ga", 0.9988, 0.3334, 0.5599], ["N", 0.0, 0.5, 0.5451], ["N", 0.1667, 0.8333, 0.5451], ["N", 0.0, 0.0, 0.5451], ["N", 0.1667, 0.3333, 0.5451], ["N", 0.3333, 0.6667, 0.5451], ["N", 0.3333, 0.1667, 0.5451], ["N", 0.5, 0.5, 0.5451], ["N", 0.6667, 0.8333, 0.5451], ["N", 0.5, 0.0, 0.5451], ["N", 0.6667, 0.3333, 0.5451], ["N", 0.8333, 0.6667, 0.5451], ["N", 0.8333, 0.1667, 0.5451], ["Ga", 0.0, 0.5, 0.5021], ["Ga", 0.1667, 0.8333, 0.5021], ["Ga", 0.0, 0.0, 0.5021], ["Ga", 0.1667, 0.3333, 0.5021], ["Ga", 0.3333, 0.6667, 0.5021], ["Ga", 0.3333, 0.1667, 0.5021], ["Ga", 0.5, 0.5, 0.5021], ["Ga", 0.6667, 0.8333, 0.5021], ["Ga", 0.5, 0.0, 0.5021], ["Ga", 0.6667, 0.3333, 0.5021], ["Ga", 0.8333, 0.6667, 0.5021], ["Ga", 0.8333, 0.1667, 0.5021], ["N", 0.1667, 0.6667, 0.4881], ["N", 0.3333, 1.0, 0.4881], ["N", 0.1667, 0.1667, 0.4881], ["N", 0.3333, 0.5, 0.4881], ["N", 0.5, 0.8333, 0.4881], ["N", 0.5, 0.3333, 0.4881], ["N", 0.6667, 0.6667, 0.4881], ["N", 0.8333, 1.0, 0.4881], ["N", 0.6667, 0.1667, 0.4881], ["N", 0.8333, 0.5, 0.4881], ["N", 0.0, 0.8333, 0.4881], ["N", 1.0, 0.3333, 0.4881], ["Ga", 0.1667, 0.6667, 0.4451], ["Ga", 0.3333, 1.0, 0.4451], ["Ga", 0.1667, 0.1667, 0.4451], ["Ga", 0.3333, 0.5, 0.4451], ["Ga", 0.5, 0.8333, 0.4451], ["Ga", 0.5, 0.3333, 0.4451], ["Ga", 0.6667, 0.6667, 0.4451], ["Ga", 0.8333, 1.0, 0.4451], ["Ga", 0.6667, 0.1667, 0.4451], ["Ga", 0.8333, 0.5, 0.4451], ["Ga", 0.0, 0.8333, 0.4451], ["Ga", 1.0, 0.3333, 0.4451], ["N", 0.0, 0.5, 0.431], ["N", 0.1667, 0.8333, 0.431], ["N", 0.0, 0.0, 0.431], ["N", 0.1667, 0.3333, 0.431], ["N", 0.3333, 0.6667, 0.431], ["N", 0.3333, 0.1667, 0.431], ["N", 0.5, 0.5, 0.431], ["N", 0.6667, 0.8333, 0.431], ["N", 0.5, 0.0, 0.431], ["N", 0.6667, 0.3333, 0.431], ["N", 0.8333, 0.6667, 0.431], ["N", 0.8333, 0.1667, 0.431], ["Ga", 0.0, 0.5, 0.3881], ["Ga", 0.1667, 0.8333, 0.3881], ["Ga", 0.0, 0.0, 0.3881], ["Ga", 0.1667, 0.3333, 0.3881], ["Ga", 0.3333, 0.6667, 0.3881], ["Ga", 0.3333, 0.1667, 0.3881], ["Ga", 0.5, 0.5, 0.3881], ["Ga", 0.6667, 0.8333, 0.3881], ["Ga", 0.5, 0.0, 0.3881], ["Ga", 0.6667, 0.3333, 0.3881], ["Ga", 0.8333, 0.6667, 0.3881], ["Ga", 0.8333, 0.1667, 0.3881], ["N", 0.1667, 0.6667, 0.374], ["N", 0.3333, 1.0, 0.374], ["N", 0.1667, 0.1667, 0.374], ["N", 0.3333, 0.5, 0.374], ["N", 0.5, 0.8333, 0.374], ["N", 0.5, 0.3333, 0.374], ["N", 0.6667, 0.6667, 0.374], ["N", 0.8333, 1.0, 0.374], ["N", 0.6667, 0.1667, 0.374], ["N", 0.8333, 0.5, 0.374], ["N", 0.0, 0.8333, 0.374], ["N", 1.0, 0.3333, 0.374], ["H", 0.3333, 1.0, 0.3516], ["H", 0.1667, 0.1667, 0.3516], ["H", 0.3333, 0.5, 0.3516], ["H", 0.5, 0.8333, 0.3516], ["H", 0.6667, 0.6667, 0.3516], ["H", 0.6667, 0.1667, 0.3516], ["H", 0.8333, 0.5, 0.3516], ["H", 0.0, 0.8333, 0.3516], ["H", 1.0, 0.3333, 0.3516], ["Ga", 0.0015, 0.5018, 0.0078], ["Ga", 0.1688, 0.8287, 0.0], ["Ga", 0.999, 0.0003, 0.9976], ["Ga", 0.1629, 0.3309, 0.9974], ["Ga", 0.335, 0.6624, 0.0005], ["Ga", 0.3351, 0.1668, 0.9994], ["Ga", 0.4999, 0.4984, 0.0039], ["Ga", 0.6655, 0.8257, 0.0009], ["Ga", 0.5074, 0.9967, 0.9984], ["Ga", 0.6674, 0.3282, 0.9993], ["Ga", 0.8361, 0.671, 0.0002], ["Ga", 0.8421, 0.1692, 0.0019], ["N", 0.1711, 0.6661, 0.0153], ["N", 0.3384, 0.9975, 0.0121], ["N", 0.1652, 0.1653, 0.0125], ["N", 0.3301, 0.4963, 0.0156], ["N", 0.4998, 0.8293, 0.0141], ["N", 0.5035, 0.3313, 0.0143], ["N", 0.6703, 0.6651, 0.0158], ["N", 0.8323, 0.9945, 0.014], ["N", 0.6702, 0.1619, 0.014], ["N", 0.8331, 0.5012, 0.0135], ["N", 0.006, 0.8375, 0.0134], ["N", 0.0049, 0.339, 0.0163], ["Ga", 0.1691, 0.6681, 0.0583], ["Ga", 0.3346, 0.0, 0.0562], ["Ga", 0.1661, 0.1667, 0.0559], ["Ga", 0.3319, 0.4993, 0.0574], ["Ga", 0.5001, 0.833, 0.057], ["Ga", 0.5003, 0.3326, 0.0572], ["Ga", 0.6674, 0.6671, 0.0579], ["Ga", 0.8337, 0.9986, 0.0568], ["Ga", 0.6668, 0.1654, 0.0569], ["Ga", 0.8314, 0.5002, 0.0575], ["Ga", 0.001, 0.835, 0.0565], ["Ga", 0.0015, 0.333, 0.0585], ["N", 0.0, 0.5, 0.0711], ["N", 0.1667, 0.8333, 0.0711], ["N", 0.0, 0.0, 0.0711], ["N", 0.1667, 0.3333, 0.0711], ["N", 0.3333, 0.6667, 0.0711], ["N", 0.3333, 0.1667, 0.0711], ["N", 0.5, 0.5, 0.0711], ["N", 0.6667, 0.8333, 0.0711], ["N", 0.5, 0.0, 0.0711], ["N", 0.6667, 0.3333, 0.0711], ["N", 0.8333, 0.6667, 0.0711], ["N", 0.8333, 0.1667, 0.0711], ["Ga", 0.0, 0.5, 0.1141], ["Ga", 0.1667, 0.8333, 0.1141], ["Ga", 0.0, 0.0, 0.1141], ["Ga", 0.1667, 0.3333, 0.1141], ["Ga", 0.3333, 0.6667, 0.1141], ["Ga", 0.3333, 0.1667, 0.1141], ["Ga", 0.5, 0.5, 0.1141], ["Ga", 0.6667, 0.8333, 0.1141], ["Ga", 0.5, 0.0, 0.1141], ["Ga", 0.6667, 0.3333, 0.1141], ["Ga", 0.8333, 0.6667, 0.1141], ["Ga", 0.8333, 0.1667, 0.1141], ["N", 0.1667, 0.6667, 0.1281], ["N", 0.3333, 1.0, 0.1281], ["N", 0.1667, 0.1667, 0.1281], ["N", 0.3333, 0.5, 0.1281], ["N", 0.5, 0.8333, 0.1281], ["N", 0.5, 0.3333, 0.1281], ["N", 0.6667, 0.6667, 0.1281], ["N", 0.8333, 1.0, 0.1281], ["N", 0.6667, 0.1667, 0.1281], ["N", 0.8333, 0.5, 0.1281], ["N", 0.0, 0.8333, 0.1281], ["N", 1.0, 0.3333, 0.1281], ["Ga", 0.1667, 0.6667, 0.1711], ["Ga", 0.3333, 1.0, 0.1711], ["Ga", 0.1667, 0.1667, 0.1711], ["Ga", 0.3333, 0.5, 0.1711], ["Ga", 0.5, 0.8333, 0.1711], ["Ga", 0.5, 0.3333, 0.1711], ["Ga", 0.6667, 0.6667, 0.1711], ["Ga", 0.8333, 1.0, 0.1711], ["Ga", 0.6667, 0.1667, 0.1711], ["Ga", 0.8333, 0.5, 0.1711], ["Ga", 0.0, 0.8333, 0.1711], ["Ga", 1.0, 0.3333, 0.1711], ["N", 0.0, 0.5, 0.1852], ["N", 0.1667, 0.8333, 0.1852], ["N", 0.0, 0.0, 0.1852], ["N", 0.1667, 0.3333, 0.1852], ["N", 0.3333, 0.6667, 0.1852], ["N", 0.3333, 0.1667, 0.1852], ["N", 0.5, 0.5, 0.1852], ["N", 0.6667, 0.8333, 0.1852], ["N", 0.5, 0.0, 0.1852], ["N", 0.6667, 0.3333, 0.1852], ["N", 0.8333, 0.6667, 0.1852], ["N", 0.8333, 0.1667, 0.1852], ["Ga", 0.0, 0.5, 0.2282], ["Ga", 0.1667, 0.8333, 0.2282], ["Ga", 0.0, 0.0, 0.2282], ["Ga", 0.1667, 0.3333, 0.2282], ["Ga", 0.3333, 0.6667, 0.2282], ["Ga", 0.3333, 0.1667, 0.2282], ["Ga", 0.5, 0.5, 0.2282], ["Ga", 0.6667, 0.8333, 0.2282], ["Ga", 0.5, 0.0, 0.2282], ["Ga", 0.6667, 0.3333, 0.2282], ["Ga", 0.8333, 0.6667, 0.2282], ["Ga", 0.8333, 0.1667, 0.2282], ["N", 0.1667, 0.6667, 0.2422], ["N", 0.3333, 1.0, 0.2422], ["N", 0.1667, 0.1667, 0.2422], ["N", 0.3333, 0.5, 0.2422], ["N", 0.5, 0.8333, 0.2422], ["N", 0.5, 0.3333, 0.2422], ["N", 0.6667, 0.6667, 0.2422], ["N", 0.8333, 1.0, 0.2422], ["N", 0.6667, 0.1667, 0.2422], ["N", 0.8333, 0.5, 0.2422], ["N", 0.0, 0.8333, 0.2422], ["N", 1.0, 0.3333, 0.2422], ["H", 0.3333, 1.0, 0.2646], ["H", 0.1667, 0.1667, 0.2646], ["H", 0.3333, 0.5, 0.2646], ["H", 0.5, 0.8333, 0.2646], ["H", 0.6667, 0.6667, 0.2646], ["H", 0.6667, 0.1667, 0.2646], ["H", 0.8333, 0.5, 0.2646], ["H", 0.0, 0.8333, 0.2646], ["H", 1.0, 0.3333, 0.2646], ["O", 0.3037, 0.5643, 0.7962], ["O", 0.2028, 0.7645, 0.6968], ["Si", 0.6281, 0.9255, 0.8225], ["O", 0.9123, 0.9145, 0.8302], ["O", 0.6772, 0.513, 0.7024], ["Si", 0.3896, 0.4867, 0.7836], ["Si", 0.4273, 0.6374, 0.7303], ["O", 0.5014, 0.5476, 0.9656], ["O", 0.1402, 0.0379, 0.6999], ["O", 0.258, 0.3431, 0.7705], ["Si", 0.9427, 0.1076, 0.9412], ["O", 0.398, 0.6887, 0.6555], ["O", 0.989, 0.9936, 0.9543], ["O", 0.9162, 0.6711, 0.9068], ["Si", 0.6143, 0.0587, 0.6725], ["Si", 0.3106, 0.7032, 0.8108], ["Sc", 0.8712, 0.7369, 0.8616], ["Sc", 0.2694, 0.9637, 0.6828], ["O", 0.6579, 0.8186, 0.9598], ["O", 0.2969, 0.1584, 0.657], ["O", 0.1549, 0.3068, 0.655], ["O", 0.6252, 0.4533, 0.9295], ["O", 0.9488, 0.394, 0.7773], ["O", 0.354, 0.1849, 0.9606], ["O", 0.0199, 0.1505, 0.7532], ["O", 0.2507, 0.9661, 0.9249], ["Sc", 0.6244, 0.3227, 0.7115], ["O", 0.9521, 0.2665, 0.711], ["Si", 0.8707, 0.5149, 0.8906], ["O", 0.1006, 0.818, 0.7545], ["O", 0.7563, 0.6673, 0.8228], ["O", 0.8472, 0.9862, 0.7109], ["Si", 0.6723, 0.5178, 0.6675], ["O", 0.6826, 0.8457, 0.8001], ["Si", 0.4012, 0.0953, 0.7483], ["O", 0.8261, 0.6541, 0.6569], ["O", 0.0623, 0.7657, 0.8531], ["O", 0.4719, 0.025, 0.6545], ["O", 0.5393, 0.5198, 0.6541], ["O", 0.46, 0.835, 0.8189], ["O", 0.2723, 0.0753, 0.768], ["Sc", 0.1162, 0.4104, 0.6916], ["O", 0.7815, 0.5279, 0.8642], ["Si", 0.1348, 0.6783, 0.866], ["Sc", 0.2266, 0.7327, 0.7379], ["Sc", 0.3149, 0.8189, 0.9312], ["O", 0.4793, 0.5687, 0.7548], ["O", 0.4751, 0.4629, 0.8075], ["O", 0.4545, 0.6478, 0.8676], ["O", 0.4413, 0.7813, 0.7438], ["Si", 0.3997, 0.4883, 0.8802], ["O", 0.2243, 0.3809, 0.9595], ["O", 0.7888, 0.3715, 0.909], ["Si", 0.6275, 0.9224, 0.9398], ["Si", 0.902, 0.4696, 0.7521], ["O", 0.0145, 0.5485, 0.7256], ["O", 0.2324, 0.3751, 0.8767], ["O", 0.0155, 0.0437, 0.6558], ["Sc", 0.1775, 0.9053, 0.7943], ["O", 0.2445, 0.7652, 0.7875], ["O", 0.2096, 0.2835, 0.7021], ["O", 0.6929, 0.2959, 0.9618], ["O", 0.5191, 0.9607, 0.9571], ["Sc", 0.7118, 0.2291, 0.7879], ["Si", 0.3585, 0.5209, 0.949], ["Sc", 0.6142, 0.4527, 0.8328], ["Si", 0.159, 0.2201, 0.8913], ["O", 0.0414, 0.1909, 0.8182], ["O", 0.625, 0.1448, 0.7017], ["O", 0.781, 0.0436, 0.9301], ["O", 0.6687, 0.3707, 0.6578], ["O", 0.7001, 0.0854, 0.8151], ["O", 0.0744, 0.093, 0.8686], ["O", 0.51, 0.1843, 0.9174], ["Si", 0.5893, 0.7846, 0.8813], ["O", 0.7469, 0.3451, 0.7444], ["O", 0.9145, 0.753, 0.7149], ["O", 0.5364, 0.8424, 0.9104], ["O", 0.1436, 0.7685, 0.9611], ["O", 0.0411, 0.1988, 0.9151], ["O", 0.5311, 0.6702, 0.7027], ["Si", 0.8033, 0.8082, 0.8044], ["O", 0.5267, 0.0945, 0.766], ["O", 0.9548, 0.2002, 0.9695], ["O", 0.3341, 0.6542, 0.9582], ["O", 0.8849, 0.8252, 0.7736], ["Sc", 0.2137, 0.1917, 0.739], ["O", 0.688, 0.8154, 0.6562], ["Si", 0.8928, 0.125, 0.7303], ["O", 0.2616, 0.5544, 0.7221], ["Sc", 0.0681, 0.3022, 0.7844], ["O", 0.7533, 0.1164, 0.6539], ["O", 0.5658, 0.9076, 0.6892], ["O", 0.0132, 0.5266, 0.8786], ["Sc", 0.9027, 0.8872, 0.6856], ["O", 0.4318, 0.2328, 0.7294], ["Sc", 0.5727, 0.9845, 0.7344], ["Si", 0.0591, 0.0699, 0.8333], ["O", 0.6593, 0.9038, 0.8568], ["O", 0.1142, 0.8338, 0.6553], ["O", 0.0284, 0.5051, 0.6606], ["Sc", 0.026, 0.8198, 0.9372], ["O", 0.2145, 0.6497, 0.8396], ["O", 0.3631, 0.9671, 0.7255], ["O", 0.2375, 0.7473, 0.8941], ["O", 0.8432, 0.7036, 0.9606], ["Sc", 0.0106, 0.6528, 0.6839], ["Si", 0.1673, 0.1718, 0.6733], ["Si", 0.5406, 0.7592, 0.6739], ["O", 0.4157, 0.5322, 0.9159], ["Sc", 0.6715, 0.6394, 0.9341], ["O", 0.8705, 0.5904, 0.7647], ["Si", 0.9342, 0.7441, 0.75], ["Si", 0.3492, 0.1354, 0.9273], ["O", 0.6553, 0.3263, 0.8125], ["Si", 0.6505, 0.3235, 0.9295], ["O", 0.2807, 0.2047, 0.907], ["O", 0.4963, 0.4312, 0.8691], ["O", 0.7618, 0.0942, 0.7513], ["O", 0.7089, 0.7505, 0.8939], ["O", 0.1754, 0.0381, 0.8214]]}, "structure_after_r2scan": {"lattice_angstrom": [[9.567, 5.524, 0.0], [-9.567, 5.524, 0.0], [0.0, 0.0, 45.532]], "sites_fractional": [["Ga", 0.0027, 0.4989, 0.6195], ["Ga", 0.157, 0.8323, 0.6162], ["Ga", 0.0012, 0.0073, 0.6152], ["Ga", 0.1625, 0.3313, 0.6153], ["Ga", 0.34, 0.6715, 0.617], ["Ga", 0.3289, 0.1681, 0.6165], ["Ga", 0.4985, 0.5007, 0.6152], ["Ga", 0.6707, 0.8337, 0.6154], ["Ga", 0.4926, 0.003, 0.6139], ["Ga", 0.665, 0.3361, 0.6168], ["Ga", 0.8327, 0.6681, 0.615], ["Ga", 0.8217, 0.1616, 0.6163], ["N", 0.1689, 0.6681, 0.6039], ["N", 0.3241, 0.999, 0.6018], ["N", 0.1665, 0.1689, 0.6005], ["N", 0.3309, 0.5006, 0.6024], ["N", 0.5044, 0.8398, 0.6021], ["N", 0.4968, 0.3318, 0.6021], ["N", 0.6663, 0.6668, 0.6008], ["N", 0.8325, 0.0018, 0.6018], ["N", 0.6608, 0.1705, 0.6013], ["N", 0.8371, 0.5014, 0.603], ["N", 0.994, 0.8363, 0.6014], ["N", 0.9926, 0.33, 0.6033], ["Ga", 0.1669, 0.6665, 0.5603], ["Ga", 0.3315, 0.0, 0.5592], ["Ga", 0.167, 0.167, 0.5586], ["Ga", 0.3331, 0.5001, 0.5595], ["Ga", 0.5008, 0.834, 0.5593], ["Ga", 0.4996, 0.3326, 0.5595], ["Ga", 0.6669, 0.6668, 0.5587], ["Ga", 0.8333, 0.0003, 0.5592], ["Ga", 0.6662, 0.1679, 0.559], ["Ga", 0.8344, 0.4998, 0.5599], ["Ga", 0.999, 0.8338, 0.5589], ["Ga", 0.9986, 0.3332, 0.56], ["N", 0.0, 0.5, 0.5451], ["N", 0.1667, 0.8333, 0.5451], ["N", 0.0, 0.0, 0.5451], ["N", 0.1667, 0.3333, 0.5451], ["N", 0.3333, 0.6667, 0.5451], ["N", 0.3333, 0.1667, 0.5451], ["N", 0.5, 0.5, 0.5451], ["N", 0.6667, 0.8333, 0.5451], ["N", 0.5, 0.0, 0.5451], ["N", 0.6667, 0.3333, 0.5451], ["N", 0.8333, 0.6667, 0.5451], ["N", 0.8333, 0.1667, 0.5451], ["Ga", 0.0, 0.5, 0.5021], ["Ga", 0.1667, 0.8333, 0.5021], ["Ga", 0.0, 0.0, 0.5021], ["Ga", 0.1667, 0.3333, 0.5021], ["Ga", 0.3333, 0.6667, 0.5021], ["Ga", 0.3333, 0.1667, 0.5021], ["Ga", 0.5, 0.5, 0.5021], ["Ga", 0.6667, 0.8333, 0.5021], ["Ga", 0.5, 0.0, 0.5021], ["Ga", 0.6667, 0.3333, 0.5021], ["Ga", 0.8333, 0.6667, 0.5021], ["Ga", 0.8333, 0.1667, 0.5021], ["N", 0.1667, 0.6667, 0.4881], ["N", 0.3333, 1.0, 0.4881], ["N", 0.1667, 0.1667, 0.4881], ["N", 0.3333, 0.5, 0.4881], ["N", 0.5, 0.8333, 0.4881], ["N", 0.5, 0.3333, 0.4881], ["N", 0.6667, 0.6667, 0.4881], ["N", 0.8333, 1.0, 0.4881], ["N", 0.6667, 0.1667, 0.4881], ["N", 0.8333, 0.5, 0.4881], ["N", 0.0, 0.8333, 0.4881], ["N", 1.0, 0.3333, 0.4881], ["Ga", 0.1667, 0.6667, 0.4451], ["Ga", 0.3333, 1.0, 0.4451], ["Ga", 0.1667, 0.1667, 0.4451], ["Ga", 0.3333, 0.5, 0.4451], ["Ga", 0.5, 0.8333, 0.4451], ["Ga", 0.5, 0.3333, 0.4451], ["Ga", 0.6667, 0.6667, 0.4451], ["Ga", 0.8333, 1.0, 0.4451], ["Ga", 0.6667, 0.1667, 0.4451], ["Ga", 0.8333, 0.5, 0.4451], ["Ga", 0.0, 0.8333, 0.4451], ["Ga", 1.0, 0.3333, 0.4451], ["N", 0.0, 0.5, 0.431], ["N", 0.1667, 0.8333, 0.431], ["N", 0.0, 0.0, 0.431], ["N", 0.1667, 0.3333, 0.431], ["N", 0.3333, 0.6667, 0.431], ["N", 0.3333, 0.1667, 0.431], ["N", 0.5, 0.5, 0.431], ["N", 0.6667, 0.8333, 0.431], ["N", 0.5, 0.0, 0.431], ["N", 0.6667, 0.3333, 0.431], ["N", 0.8333, 0.6667, 0.431], ["N", 0.8333, 0.1667, 0.431], ["Ga", 0.0, 0.5, 0.3881], ["Ga", 0.1667, 0.8333, 0.3881], ["Ga", 0.0, 0.0, 0.3881], ["Ga", 0.1667, 0.3333, 0.3881], ["Ga", 0.3333, 0.6667, 0.3881], ["Ga", 0.3333, 0.1667, 0.3881], ["Ga", 0.5, 0.5, 0.3881], ["Ga", 0.6667, 0.8333, 0.3881], ["Ga", 0.5, 0.0, 0.3881], ["Ga", 0.6667, 0.3333, 0.3881], ["Ga", 0.8333, 0.6667, 0.3881], ["Ga", 0.8333, 0.1667, 0.3881], ["N", 0.1667, 0.6667, 0.374], ["N", 0.3333, 1.0, 0.374], ["N", 0.1667, 0.1667, 0.374], ["N", 0.3333, 0.5, 0.374], ["N", 0.5, 0.8333, 0.374], ["N", 0.5, 0.3333, 0.374], ["N", 0.6667, 0.6667, 0.374], ["N", 0.8333, 1.0, 0.374], ["N", 0.6667, 0.1667, 0.374], ["N", 0.8333, 0.5, 0.374], ["N", 0.0, 0.8333, 0.374], ["N", 1.0, 0.3333, 0.374], ["H", 0.3333, 1.0, 0.3516], ["H", 0.1667, 0.1667, 0.3516], ["H", 0.3333, 0.5, 0.3516], ["H", 0.5, 0.8333, 0.3516], ["H", 0.6667, 0.6667, 0.3516], ["H", 0.6667, 0.1667, 0.3516], ["H", 0.8333, 0.5, 0.3516], ["H", 0.0, 0.8333, 0.3516], ["H", 1.0, 0.3333, 0.3516], ["Ga", 0.0017, 0.5015, 0.0069], ["Ga", 0.1689, 0.8283, 0.9996], ["Ga", 0.9987, 0.0006, 0.9974], ["Ga", 0.1659, 0.3329, 0.9981], ["Ga", 0.3349, 0.6625, 0.0002], ["Ga", 0.335, 0.1662, 0.9995], ["Ga", 0.5002, 0.4989, 0.0038], ["Ga", 0.6651, 0.8263, 0.0006], ["Ga", 0.5074, 0.997, 0.9979], ["Ga", 0.667, 0.3273, 0.9992], ["Ga", 0.8362, 0.6711, 0.9997], ["Ga", 0.8417, 0.1693, 0.0014], ["N", 0.171, 0.6657, 0.0151], ["N", 0.3387, 0.997, 0.0121], ["N", 0.1654, 0.1654, 0.0126], ["N", 0.3315, 0.4978, 0.0158], ["N", 0.4997, 0.8296, 0.014], ["N", 0.5034, 0.3314, 0.0142], ["N", 0.6707, 0.666, 0.0155], ["N", 0.8324, 0.995, 0.0139], ["N", 0.6702, 0.1616, 0.014], ["N", 0.8331, 0.5008, 0.0134], ["N", 0.0062, 0.8378, 0.0132], ["N", 0.0054, 0.3385, 0.016], ["Ga", 0.169, 0.668, 0.058], ["Ga", 0.3347, 0.9998, 0.056], ["Ga", 0.166, 0.1665, 0.0559], ["Ga", 0.3321, 0.4997, 0.0575], ["Ga", 0.5001, 0.8332, 0.0567], ["Ga", 0.5002, 0.3327, 0.057], ["Ga", 0.6675, 0.6674, 0.0576], ["Ga", 0.8335, 0.9986, 0.0567], ["Ga", 0.6666, 0.1651, 0.0568], ["Ga", 0.8315, 0.5002, 0.0573], ["Ga", 0.0011, 0.835, 0.0563], ["Ga", 0.0015, 0.3331, 0.0583], ["N", 0.0, 0.5, 0.0711], ["N", 0.1667, 0.8333, 0.0711], ["N", 0.0, 0.0, 0.0711], ["N", 0.1667, 0.3333, 0.0711], ["N", 0.3333, 0.6667, 0.0711], ["N", 0.3333, 0.1667, 0.0711], ["N", 0.5, 0.5, 0.0711], ["N", 0.6667, 0.8333, 0.0711], ["N", 0.5, 0.0, 0.0711], ["N", 0.6667, 0.3333, 0.0711], ["N", 0.8333, 0.6667, 0.0711], ["N", 0.8333, 0.1667, 0.0711], ["Ga", 0.0, 0.5, 0.1141], ["Ga", 0.1667, 0.8333, 0.1141], ["Ga", 0.0, 0.0, 0.1141], ["Ga", 0.1667, 0.3333, 0.1141], ["Ga", 0.3333, 0.6667, 0.1141], ["Ga", 0.3333, 0.1667, 0.1141], ["Ga", 0.5, 0.5, 0.1141], ["Ga", 0.6667, 0.8333, 0.1141], ["Ga", 0.5, 0.0, 0.1141], ["Ga", 0.6667, 0.3333, 0.1141], ["Ga", 0.8333, 0.6667, 0.1141], ["Ga", 0.8333, 0.1667, 0.1141], ["N", 0.1667, 0.6667, 0.1281], ["N", 0.3333, 1.0, 0.1281], ["N", 0.1667, 0.1667, 0.1281], ["N", 0.3333, 0.5, 0.1281], ["N", 0.5, 0.8333, 0.1281], ["N", 0.5, 0.3333, 0.1281], ["N", 0.6667, 0.6667, 0.1281], ["N", 0.8333, 1.0, 0.1281], ["N", 0.6667, 0.1667, 0.1281], ["N", 0.8333, 0.5, 0.1281], ["N", 0.0, 0.8333, 0.1281], ["N", 1.0, 0.3333, 0.1281], ["Ga", 0.1667, 0.6667, 0.1711], ["Ga", 0.3333, 1.0, 0.1711], ["Ga", 0.1667, 0.1667, 0.1711], ["Ga", 0.3333, 0.5, 0.1711], ["Ga", 0.5, 0.8333, 0.1711], ["Ga", 0.5, 0.3333, 0.1711], ["Ga", 0.6667, 0.6667, 0.1711], ["Ga", 0.8333, 1.0, 0.1711], ["Ga", 0.6667, 0.1667, 0.1711], ["Ga", 0.8333, 0.5, 0.1711], ["Ga", 0.0, 0.8333, 0.1711], ["Ga", 1.0, 0.3333, 0.1711], ["N", 0.0, 0.5, 0.1852], ["N", 0.1667, 0.8333, 0.1852], ["N", 0.0, 0.0, 0.1852], ["N", 0.1667, 0.3333, 0.1852], ["N", 0.3333, 0.6667, 0.1852], ["N", 0.3333, 0.1667, 0.1852], ["N", 0.5, 0.5, 0.1852], ["N", 0.6667, 0.8333, 0.1852], ["N", 0.5, 0.0, 0.1852], ["N", 0.6667, 0.3333, 0.1852], ["N", 0.8333, 0.6667, 0.1852], ["N", 0.8333, 0.1667, 0.1852], ["Ga", 0.0, 0.5, 0.2282], ["Ga", 0.1667, 0.8333, 0.2282], ["Ga", 0.0, 0.0, 0.2282], ["Ga", 0.1667, 0.3333, 0.2282], ["Ga", 0.3333, 0.6667, 0.2282], ["Ga", 0.3333, 0.1667, 0.2282], ["Ga", 0.5, 0.5, 0.2282], ["Ga", 0.6667, 0.8333, 0.2282], ["Ga", 0.5, 0.0, 0.2282], ["Ga", 0.6667, 0.3333, 0.2282], ["Ga", 0.8333, 0.6667, 0.2282], ["Ga", 0.8333, 0.1667, 0.2282], ["N", 0.1667, 0.6667, 0.2422], ["N", 0.3333, 1.0, 0.2422], ["N", 0.1667, 0.1667, 0.2422], ["N", 0.3333, 0.5, 0.2422], ["N", 0.5, 0.8333, 0.2422], ["N", 0.5, 0.3333, 0.2422], ["N", 0.6667, 0.6667, 0.2422], ["N", 0.8333, 1.0, 0.2422], ["N", 0.6667, 0.1667, 0.2422], ["N", 0.8333, 0.5, 0.2422], ["N", 0.0, 0.8333, 0.2422], ["N", 1.0, 0.3333, 0.2422], ["H", 0.3333, 1.0, 0.2646], ["H", 0.1667, 0.1667, 0.2646], ["H", 0.3333, 0.5, 0.2646], ["H", 0.5, 0.8333, 0.2646], ["H", 0.6667, 0.6667, 0.2646], ["H", 0.6667, 0.1667, 0.2646], ["H", 0.8333, 0.5, 0.2646], ["H", 0.0, 0.8333, 0.2646], ["H", 1.0, 0.3333, 0.2646], ["O", 0.2837, 0.546, 0.7945], ["O", 0.1996, 0.7591, 0.6962], ["Si", 0.6219, 0.9145, 0.8211], ["O", 0.9127, 0.914, 0.8314], ["O", 0.6768, 0.5082, 0.7023], ["Si", 0.3873, 0.4816, 0.7838], ["Si", 0.4244, 0.6333, 0.7304], ["O", 0.4985, 0.5445, 0.9656], ["O", 0.135, 0.0321, 0.6995], ["O", 0.263, 0.3331, 0.7715], ["Si", 0.9384, 0.1064, 0.9406], ["O", 0.3972, 0.6865, 0.6554], ["O", 0.9867, 0.9946, 0.9545], ["O", 0.9198, 0.6705, 0.9066], ["Si", 0.6117, 0.0553, 0.6727], ["Si", 0.3005, 0.6898, 0.8099], ["Sc", 0.8733, 0.7357, 0.8615], ["Sc", 0.2662, 0.9593, 0.6829], ["O", 0.6545, 0.8165, 0.9597], ["O", 0.2938, 0.1549, 0.657], ["O", 0.154, 0.3049, 0.6549], ["O", 0.6244, 0.4524, 0.9297], ["O", 0.949, 0.3917, 0.7769], ["O", 0.3507, 0.1772, 0.9607], ["O", 0.0191, 0.1604, 0.7539], ["O", 0.2481, 0.963, 0.9239], ["Sc", 0.6198, 0.3175, 0.7121], ["O", 0.9461, 0.266, 0.7106], ["Si", 0.8693, 0.5121, 0.8908], ["O", 0.1015, 0.8109, 0.7524], ["O", 0.7598, 0.6664, 0.823], ["O", 0.8498, 0.9895, 0.712], ["Si", 0.6709, 0.5135, 0.6675], ["O", 0.6913, 0.8477, 0.7989], ["Si", 0.3931, 0.0886, 0.748], ["O", 0.8243, 0.6496, 0.6567], ["O", 0.0616, 0.7591, 0.8521], ["O", 0.4692, 0.0209, 0.6545], ["O", 0.538, 0.5163, 0.6542], ["O", 0.4562, 0.8113, 0.8167], ["O", 0.2609, 0.0643, 0.7669], ["Sc", 0.1135, 0.4064, 0.6914], ["O", 0.7796, 0.5262, 0.8646], ["Si", 0.1321, 0.671, 0.8654], ["Sc", 0.2231, 0.7261, 0.7373], ["Sc", 0.3136, 0.8169, 0.9301], ["O", 0.4766, 0.566, 0.7552], ["O", 0.4763, 0.475, 0.8094], ["O", 0.4516, 0.6422, 0.8677], ["O", 0.4374, 0.7769, 0.7436], ["Si", 0.3981, 0.4837, 0.8803], ["O", 0.2213, 0.3781, 0.9599], ["O", 0.787, 0.3692, 0.9094], ["Si", 0.6249, 0.9196, 0.9392], ["Si", 0.8997, 0.4659, 0.752], ["O", 0.0096, 0.5444, 0.725], ["O", 0.2306, 0.3721, 0.8766], ["O", 0.0127, 0.042, 0.6556], ["Sc", 0.1634, 0.895, 0.7934], ["O", 0.2354, 0.757, 0.7879], ["O", 0.202, 0.2769, 0.7022], ["O", 0.6873, 0.2916, 0.9618], ["O", 0.5188, 0.9601, 0.9567], ["Sc", 0.7071, 0.2237, 0.7875], ["Si", 0.3552, 0.518, 0.949], ["Sc", 0.6135, 0.4506, 0.8329], ["Si", 0.1579, 0.2178, 0.8913], ["O", 0.0433, 0.1904, 0.8188], ["O", 0.6226, 0.1418, 0.7017], ["O", 0.7779, 0.0367, 0.9284], ["O", 0.6668, 0.367, 0.6573], ["O", 0.6812, 0.0734, 0.8145], ["O", 0.0778, 0.0894, 0.8689], ["O", 0.5077, 0.1824, 0.9171], ["Si", 0.5864, 0.7799, 0.8809], ["O", 0.7439, 0.3419, 0.7446], ["O", 0.9077, 0.7506, 0.7153], ["O", 0.5325, 0.8386, 0.9099], ["O", 0.1431, 0.7681, 0.9609], ["O", 0.0384, 0.1965, 0.9146], ["O", 0.5282, 0.666, 0.7028], ["Si", 0.8093, 0.8088, 0.805], ["O", 0.5207, 0.0927, 0.7655], ["O", 0.9435, 0.2, 0.9679], ["O", 0.3318, 0.652, 0.9581], ["O", 0.9046, 0.829, 0.7759], ["Sc", 0.2062, 0.1848, 0.7392], ["O", 0.6862, 0.8131, 0.6563], ["Si", 0.8905, 0.1288, 0.7311], ["O", 0.259, 0.5486, 0.722], ["Sc", 0.0783, 0.3124, 0.7859], ["O", 0.7494, 0.1114, 0.6536], ["O", 0.5639, 0.9044, 0.6894], ["O", 0.01, 0.5209, 0.8785], ["Sc", 0.9029, 0.8891, 0.6866], ["O", 0.4237, 0.2249, 0.7285], ["Sc", 0.5677, 0.9813, 0.7345], ["Si", 0.0614, 0.0689, 0.8334], ["O", 0.6535, 0.8956, 0.8557], ["O", 0.1113, 0.8307, 0.6551], ["O", 0.0267, 0.5028, 0.6602], ["Sc", 0.0244, 0.8185, 0.9369], ["O", 0.2098, 0.6369, 0.8395], ["O", 0.3599, 0.9619, 0.725], ["O", 0.2355, 0.7422, 0.8934], ["O", 0.842, 0.7022, 0.9604], ["Sc", 0.0067, 0.6483, 0.6837], ["Si", 0.164, 0.1681, 0.6733], ["Si", 0.5391, 0.7563, 0.6742], ["O", 0.4119, 0.5285, 0.916], ["Sc", 0.6671, 0.6375, 0.9342], ["O", 0.8689, 0.5873, 0.7647], ["Si", 0.9349, 0.7402, 0.7498], ["Si", 0.3469, 0.132, 0.9271], ["O", 0.6531, 0.3276, 0.8112], ["Si", 0.6477, 0.3213, 0.9294], ["O", 0.2794, 0.2045, 0.9077], ["O", 0.494, 0.4254, 0.8698], ["O", 0.7565, 0.0941, 0.7514], ["O", 0.7056, 0.7472, 0.8942], ["O", 0.1744, 0.0342, 0.8208]]}, "definitions": "The barrier for holes is the channel's valence edge less the insulator's, and that for electrons is the insulator's conduction edge less the channel's. By our own rule, the glass's valence edge passes over one filled level for every 20 anions, which in oxides usually puts it 0.2 to 0.7 eV under the highest, and with nitrogen can put it further. Its conduction edge passes over up to as many empty levels that are spread over fewer than ten atoms.", "run_times": ["r²SCAN and HSE06 on the channel's crystal (4 atoms): 11 s on 16 vCPUs (Intel Xeon).", "melt, quench and vibrations of the glass with PET-MAD, 6 runs (112 atoms): 978 to 3,005 s each on 4 vCPUs (AMD EPYC, Intel Xeon).", "r²SCAN relaxation of the glass in the DFT code, 6 runs (112 atoms): 117 to 459 s each on 16 vCPUs (AMD EPYC).", "levels of the glass in the DFT code, once with HSE06 and twice with dielectric-dependent PBE0, 6 runs (112 atoms): 226 to 379 s each on 16 vCPUs (AMD EPYC, Intel Xeon).", "melt and quench of the insulator on the channel with PET-MAD, 10 runs (289 atoms): 1,068 to 1,931 s each on 16 vCPUs (AMD EPYC, Intel Xeon).", "r²SCAN relaxation of the stack in the DFT code, 10 runs (379 atoms): 428 to 923 s each on 16 vCPUs (AMD EPYC, Intel Xeon)."]}